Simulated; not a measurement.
{"formula": "Cs6AuH2Br3", "space_group": "C2/m", "property": "Mössbauer parameters", "of": {"nucleus": "197Au"}, "method": {"name": "r²SCAN+rVV10", "program": "dft", "known_error": "Those of linear gold(I) were 11 to 38% too small, and those of square-planar gold(III) up to 1.9 mm/s off, most of all where the measured one is near zero."}, "notes": ["Spin–orbit coupling is left out, which can move the gradients at and beside Au. In our tests it moved some heavy elements' by next to nothing, and Bi's in Bi₂Se₃ by over half.", "The line was fitted to shifts from −1.47 to +2.45 mm/s, so one outside that range may be further off.", "The remaining notes are on the crystal's structure and ground state.", "In our tests on compounds of Rh, Ir, Pd, Pt or Au with oxygen or a halogen, the gap in r²SCAN+rVV10 was typically 30 to 50% narrower than HSE06's, which may itself be too wide."], "structure": {"cell": {"a": 21.368, "b": 4.906, "c": 9.865, "beta": 103.54}, "sites": [["Cs", "4i", 0.1689, 0, 0.1076], ["Cs", "4i", 0.1736, 0, 0.569], ["Cs", "4i", 0.4874, 0, 0.7444], ["Au", "2a", 0, 0, 0], ["H", "4i", 0.3286, 0, 0.6589], ["Br", "2c", 0, 0, 0.5], ["Br", "4i", 0.3388, 0, 0.167]], "relaxed_in": "r²SCAN+rVV10", "starting_structure": "a calculated one from the Alexandria database"}, "values": {"sites": {"Au": {"isomer_shift_mm_per_s": null, "quadrupole_splitting_mm_per_s": 0.25, "Vzz_1e21_V_per_m2": 2.12, "asymmetry": 0.8, "Vzz_axis": "at 58° to its shortest bond (to Cs)"}}}, "ground_state": {"method": "r²SCAN+rVV10", "program": "dft", "energy_above_hull_meV_per_atom": 62, "magnetic_order": "none"}, "notes_on_the_results": {"notes": ["The parameters are for atoms at rest. Velocities are for the γ ray of 77.3 keV. The splitting has the sign of eQVzz, for the ground level's tabulated quadrupole moment Q of +547 mb (Stone, IAEA, INDC(NDS)-0833, 2021).", "At Au the isomer shift comes out as +9.33 mm/s.", "By Löwdin's projections in the DFT code, Au's d orbitals hold 9.81 electrons, and dxy + dx²−y² − (dxz + dyz)/2 − dz² is +0.01, with z along the axis of Vzz. These counts move charge from anions to cations, so they compare only between sites with like neighbours, and to about 0.03 electron. A positive imbalance makes Vzz more positive, but uneven p orbitals, which aren't counted, often outweigh it.", "The isomer shift is against a source in Pt, from the density at the nucleus by a straight line that is fitted to the measured shifts of 12 sites. It misses those by nearly a fifth of their range, so the shift isn't given as a value."]}, "run_times": {"this_property": ["r²SCAN+rVV10 single point with electric field gradients (12 atoms, 96 k-points): 39 s on 4 vCPUs (Intel Xeon).", "r²SCAN+rVV10 single point (12 atoms, 96 k-points): 10 s on 16 vCPUs (AMD EPYC).", "Together these used 5.3 vCPU-minutes."]}}